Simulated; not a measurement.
{"formula": "MgCd3O4", "space_group": "Pmmm", "property": "point defect", "of": {"defect": "Mg vacancy"}, "method": {"name": "r²SCAN supercell at one k-point, searched from several starting structures in PBEsol, corrected for its size, and set against HSE06's band edges", "program": "VASP 6.6.1, with our DFT code for the band edges and the permittivity, and pydefect 0.10.1 for the correction"}, "notes": ["Charges from +4 to −2 were calculated, in a supercell of 80 atoms whose images lie 10.3 Å apart. There, at one mean-value k-point, away from Γ, VASP relaxed 34 defect structures with PBEsol, and then, with r²SCAN, the best at each charge that the defect held. A relaxation stops, often at its first step in the second functional, once it is predicted to gain under 4 meV more in the first or 8 meV in the second, and that gain is counted. One that runs out of steps may have up to 50 meV left. The size correction (after Kumagai and Oba) uses a static permittivity of 17 to 71 by axis.", "The remaining notes are on the crystal's structure and ground state.", "The gap of an oxide of Zn, Cd, In or tetravalent Sn in r²SCAN is often half the real one."], "caution": "Some of these results are doubtful; see the notes after them.", "structure": {"cell": {"a": 3.233, "b": 4.614, "c": 6.56}, "sites": [["Mg", "1a", 0, 0, 0], ["Cd", "1c", 0, 0, 0.5], ["Cd", "2t", 0.5, 0.5, 0.2448], ["O", "1e", 0, 0.5, 0], ["O", "1g", 0, 0.5, 0.5], ["O", "2s", 0.5, 0, 0.2247]], "relaxed_in": "r²SCAN", "starting_structure": "a calculated one from the Open Quantum Materials Database"}, "values": {"host_band_gap_eV": 1.29, "stable_charges": [2, -2], "further_charges_may_be_stable": true, "transition_levels": [{"charges": "+2/-2", "above_valence_band_eV": 0.08, "below_conduction_band_eV": 1.2}], "formation_energy_with_fermi_level_at_valence_band_top_eV": {"+2": 2.85, "0": 3.09, "-2": 3.18}, "formation_energy_with_fermi_level_in_mid_gap_eV": 1.9, "growth_for_these_energies": {"favours_the_defect": "most", "chemical_potentials_from_elements_at_0_K_eV": {"Mg": -4.85}, "in_equilibrium_with": ["the phases into which the crystal would decompose, in its place", "O₂ gas at 1000 K and 1 bar", "solid MgO from the Materials Project"]}, "opposite_growth": {"chemical_potentials_from_elements_at_0_K_eV": {"Mg": -3.43}, "in_equilibrium_with": ["the phases into which the crystal would decompose, in its place", "elemental Cd", "solid CdO from the Materials Project", "solid MgO from the Materials Project"], "adds_to_formation_energy_eV": 1.41}}, "ground_state": {"method": "r²SCAN", "program": "our DFT code", "energy_above_hull_meV_per_atom": 66, "magnetic_order": "none"}, "notes_on_the_results": {"notes": ["Aligned by the mean electrostatic potential, HSE06's valence-band top lies 0.72 eV below r²SCAN's, and its conduction-band bottom 0.12 eV above r²SCAN's, whose gap is 0.44 eV with the supercell's settings. Unless it is said below, a deep level stays put while those edges move, so its depth changes by that edge's shift.", "The level (+2/−2) takes more than one electron at once (negative U), and there the charge +1 lies at most 0.24 eV higher (as −2 with free holes), 0 lies 0.07 eV higher and −1 lies 0.03 eV higher by a hydrogen-like estimate.", "At a charge of −2, its 6 nearest O (at first 2.19 to 2.31 Å away) move about 0.3 Å outwards. At a charge of +2, one O atom nearby moves 1.8 Å, into the empty site, and then has 2 O at 1.48 Å.", "At a charge of 0 it or the atoms near it can rearrange, but the best such structure that was found misses being stable by 0.07 eV where it comes nearest: its 6 nearest O (at first 2.19 to 2.31 Å away) move by up to 0.4 Å outwards and 0.3 Å inwards, and two O have formed a bond of 1.53 Å.", "These energies put the crystal 66 meV per atom above its competing phases of other formulas, so it is taken as level with them, which narrows the chemical potentials' range or fixes them.", "At a charge of 0 or above, the vacancy's holes can bond the anions around it in many ways. So further starting structures brought those anions together, or moved one towards the empty site. The most promising new structures, if any, were also relaxed in r²SCAN, and count where it finds them clearly lower. A still lower one isn't ruled out. That near the valence-band top, and at so high a charge, (+2/−2) may not lie in the gap at all, given the error of the correction for the cell's size.", "With the Fermi level at the valence-band top, the formation energy is 4.02 eV at a charge of +4. By these runs that charge is never stable, and in a larger cell the defect may not keep it.", "O₂ is taken as no richer than at 1000 K and 1 bar, and all else is at 0 K. No growth is in equilibrium with so unstable a crystal. Its own atoms' chemical potentials are on average 0.07 eV higher than those that are used, and one element's may be many times that, which would shift the formation energies, but not the levels.", "The level (+2/−2) lies inside r²SCAN's own valence band, and would leave the gap if it moved with that edge to HSE06's. Only the nearest neighbours are listed, so longer bonds may be left out.", "Another form of this crystal is 5 meV per atom lower, so this one may be unstable to a distortion that this supercell can't hold."], "on_the_method": {"known_error": "This sort of defect wasn't checked systematically, but donors' levels deeper than 0.1 eV were 0.4 eV from measured ones on average, and anion vacancies' 0.6 eV; formation energies were 0.5 eV off for Schottky and Frenkel pairs, nearly all in halides, and a like calculation of neutral oxygen vacancies was 0.8 eV off."}}, "run_times": {"this_property": ["Our DFT code, r²SCAN single point (8 atoms, 96 k-points): 7 s on 4 vCPUs (Intel Xeon).", "Our DFT code, HSE06 single point with band energies (8 atoms, 144 k-points, bands at 3 k-points): 56 s on 16 vCPUs (Intel Xeon).", "Our DFT code, r²SCAN single point with band energies (8 atoms, 250 k-points, bands at 4 k-points): 12 s on 4 vCPUs (Intel Xeon).", "Our DFT code, r²SCAN DFPT Γ-point phonons, permittivity and Born charges with their ground state (8 atoms, 360 k-points, further k-points of its own for the field's response): 77 s on 16 vCPUs (Intel Xeon).", "Our DFT code, r²SCAN DFPT Γ-point phonons with their ground state (8 atoms, 1,540 k-points): 74 s on 16 vCPUs (Intel Xeon).", "pydefect, finite-size charge corrections, 31 runs: 2 to 4 s each on 4 vCPUs, summing to 85 s.", "Its runs, timed or not, include those on the perfect crystal, and any on an element, but not those behind its hull of competing phases."]}}